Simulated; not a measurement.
{"formula": "Y5GaSi2", "space_group": "I4/mcm", "property": "magnetic ground state among collinear orders", "method": {"name": "r²SCAN", "program": "dft", "known_error": "On metals with no moment on V to Ni or in an f shell in our tests, it told rightly whether a magnet has a net moment or is an antiferromagnet in 4 of 7, gave moments to 7 of 18 that have no magnetic order, and made weak magnets' moments several times too large. Its competing phases and elements may have used any of our builds. Put on one zero, their energies agreed within 0.13 meV per atom in nine of ten, but about one magnetic run in fifty ended in another state."}, "notes": ["The moments are spins alone, and a site's is that within a sphere whose radius is about 0.4 of its atom's shortest bond.", "A label such as Y2 counts that element's sites, in the structure's order."], "caution": "Some of these results are doubtful; see the notes after them.", "structure": {"cell": {"a": 7.606, "c": 13.775}, "sites": [["Y", "4c", 0, 0, 0], ["Y", "16l", 0.1701, 0.6701, 0.1425], ["Ga", "4a", 0, 0, 0.25], ["Si", "8h", 0.374, 0.874, 0]], "relaxed_in": "r²SCAN", "starting_structure": "a calculated one from the Alexandria database"}, "values": {"magnetic_order": "ferromagnetic", "kind_of_order_is_decided_in_this_method": false, "net_moment_μB_per_formula_unit": 0.48, "magnetisation_T": 0.028, "site_moments_μB": {"Y2": 0.03, "Ga": 0.03}, "spin_polarisation_at_fermi_level_percent": -15, "list_of_orders": [{"order": "parallel spins", "energy_meV_per_magnetic_atom": 0}, {"order": "no moments", "energy_meV_per_magnetic_atom": 3.4}]}, "ground_state": {"method": "r²SCAN", "program": "dft", "energy_above_hull_meV_per_atom": 23}, "notes_on_the_results": {"notes": ["By their coarse meshes of k-points, the list's energies can be several meV off.", "The polarisation is averaged over about 0.1 eV, and is negative since it favours the minority spin.", "The magnetic order is undecided, since the lowest states are too close to rank with confidence. One of them has no moments, and the values are for another. DFT often gives a metal weak moments that the real one lacks, so this one's may not be real.", "No state is clearly lower than this one, of those found from seven collinear starts. The list's distances and energies, per magnetic atom, are from rougher runs with fewer k-points, on the structure relaxed from parallel spins. With the two compared states relaxed and with the full k-points, the best other state lies 2.5 meV per magnetic atom higher. Most of the moment lies outside the spheres of the atoms that count as magnetic, so these energies aren't couplings between those atoms' spins. One rougher run, whose opposed spins are slight within the atomic spheres, ended 0.3 meV per magnetic atom below parallel spins, and isn't counted among the other states. The atoms that count as magnetic here are 4/5 of the Y."]}}